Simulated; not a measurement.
{"step": "CH2* → CH* + H*", "face": "δ-Ni₂Si(100)", "about": "Part of a network of reactions for the thermal atomic layer deposition of Ni2Si on itself. The slab was cut from the crystal at rev-vdW-DF2's lattice (a = 5.016, b = 3.715, c = 7.040 Å), and is 6.9 Å thick, with its lowest 44% of atoms held and Ni outermost. In rev-vdW-DF2 it had the lowest surface energy, by only 1 to 3%, of 57 endings of 9 low-index faces that aren't polar, each in its smallest cell, at chemical potentials midway between those of the film's equilibria with its two neighbouring solids. In rev-vdW-DF2's tests of this slab with Cl, CO and an adatom, a finer k-mesh than the energies' moved an energy of adsorption by up to 0.007 eV (0.5%), a wider cell (where the site was the same) by 0.009 eV (0.7%), and more held layers by 0.07 eV (5.0%), where the percentages are of those energies' mean size. The film is taken to be this form of the crystal, though it may grow in another, or be amorphous.", "method": "Plane-wave PAW DFT in our DFT code. rev-vdW-DF2 made the structures and vibrations, from starts that learned potentials proposed, and r²SCAN+rVV10, optB88-vdW and RPBE are single points on those structures. optB88-vdW is close kin to rev-vdW-DF2, so their agreement shows little, and RPBE has no dispersion, so it binds large fragments too weakly. A star marks what is adsorbed. Each fragment is alone in its cell on a clean face, where a film that grows is crowded and rough. Energies are electronic, with no zero-point energy unless they say so. The slab is Ni48Si24, with its lowest 32 atoms held, in a cell of 1.05 nm² by 22.5 Å, with a dipole correction. Its k-mesh is 2×2 shifted for structures and 3×3 for energies, which are extrapolated from a Gaussian smearing of 0.2 eV. Each energy had a search for lower electronic states. rev-vdW-DF2's also tested for a magnet, and the other methods have spin only where it found one. Wavenumbers are with the slab held still, so by the reduced mass the stretch of a bond to one of its atoms is too low, by up to about half where that atom is much the lighter. Reactants and products are each at their lowest found, and apart, from runs that aren't among those timed here. Atoms count as bonded within 1.22 times the sum of their covalent radii plus 0.1 Å, and hollows of different stacking aren't told apart.", "search": "The learned potential PET-MAD began 18 scans and 40 guesses with the bonds half made, and refined the lowest, which it also tried at 24 other places. Another learned potential climbed from 32 copies of the lowest tops. DFT tried 4 of the lowest paths, and a lower one may exist. Moves between sites and conformers are taken to be faster than the step. One calculator jumped between all these structures, which is the likely cause of any warning on its trajectory's energy.", "known_errors": ["Against 15 barriers of small molecules on Ru, Rh, Ir and NiAl, derived from measurements (three are those of functionals that match molecular beams, one of them RPBE), the mean absolute error was 0.41 eV (46% of the mean size) in rev-vdW-DF2, 0.50 (55%) in r²SCAN+rVV10, 0.35 (39%) in optB88-vdW and 0.16 (18%) in RPBE. On average rev-vdW-DF2 put the 7 from the gas 0.56 eV (77%) too low, the 5 splittings on the surface 0.29 eV (31%) too low and the 3 recombinations 0.28 eV (22%) too high. In rev-vdW-DF2, 29 differences between them of over 0.2 eV (0.87 on average) were 58% off, and 86% had the right sign. So rev-vdW-DF2 missed our pass mark (0.2 eV and 25%, with differences under 50% off and 85% right in sign). RPBE met it. Trends between faces are barely tested. No measured case had a halogen, a precursor or a large ligand, or was on Mo or a silicide.", "A random 162 steps were searched again on PET-MAD alone, about three times as hard and from another seed. In rev-vdW-DF2 its top was over 0.1 eV lower (about 14% of a typical barrier) in 24, and that much higher in 11. Only 10 of the lower ones were converged saddles that lead to the products, and those were at most 0.5 eV lower.", "As a test of the program alone, VASP made r²SCAN+rVV10 single points on the same structures for 1099 steps of smaller fragments without spin. Its barriers differed from our DFT code's by a mean 0.004 eV (0.6% of their mean size), and by at most 0.03."], "outcome": "The top is a saddle that was converged on DFT's forces, with a negative curvature along its mode. DFT relaxations from its two sides gave the structures before and after it. Those could stop at 0.05 eV/Å, so either may be a shelf and no true minimum.", "top_above_the_reactants_eV": {"rev-vdW-DF2": 0.86, "r²SCAN+rVV10": 0.89, "optB88-vdW": 0.93, "RPBE": 0.95, "range": "0.09 eV, 10% of their mean size (0.07 eV without RPBE)"}, "reaction_energy_eV": {"rev-vdW-DF2": 0.26, "r²SCAN+rVV10": 0.25, "optB88-vdW": 0.33, "RPBE": 0.42, "range": "0.17 eV, 54% of their mean size (0.08 eV without RPBE)", "signs": "agree"}, "rates": {"about": "By transition-state theory, at kT/h over the highest in free energy of the top and the two sides, with no tunnelling, diffusion or count of equivalent paths. Where two fragments meet, a constant is per site, and is to be multiplied by both coverages. The adsorbate's atoms vibrate harmonically on a rigid slab, with imaginary modes and those under 50 cm⁻¹ raised to that, which understates the entropy of what is loosely bound.", "°C": [200, 300, 400], "forward": {"rev-vdW-DF2_zero_point_change_to_the_top_eV": -0.14, "rev-vdW-DF2_prefactor_over_the_top_at_300_°C_per_s": "7.6e+12", "log10_rate_constant_per_s": {"rev-vdW-DF2": [5.1, 6.5, 7.5], "r²SCAN+rVV10": [4.8, 6.3, 7.3], "optB88-vdW": [4.4, 5.9, 7.0], "RPBE": [4.2, 5.7, 6.9], "range": [0.9, 0.8, 0.6], "range_without_RPBE": [0.7, 0.6, 0.5]}}, "backward": {"rev-vdW-DF2_zero_point_change_to_the_top_eV": -0.03, "rev-vdW-DF2_prefactor_over_the_top_at_300_°C_per_s": "1.2e+13", "log10_rate_constant_per_s": {"rev-vdW-DF2": [7.0, 8.1, 8.9], "r²SCAN+rVV10": [6.6, 7.8, 8.7], "optB88-vdW": [7.0, 8.1, 8.9], "RPBE": [7.7, 8.7, 9.4], "range": [1.1, 0.9, 0.7], "range_without_RPBE": [0.4, 0.3, 0.2]}}}, "in_rev-vdW-DF2": {"apart": {"CH2*": "C to 1 Ni and 1 Si", "CH*": "C to 3 Ni and 1 Si", "H*": "H to 2 Ni"}, "along_the_path": {"before": {"eV_against_the_top_on_the_structures_mesh": -0.53, "parting_C1–H3_Å": 1.16, "bonded": "C to 2 Ni and 1 Si; H to 1 Ni"}, "top": {"eV_against_the_top_on_the_structures_mesh": 0.0, "parting_C1–H3_Å": 1.88, "bonded": "C to 2 Ni and 1 Si; H to 1 Ni"}, "after": {"eV_against_the_top_on_the_structures_mesh": -0.02, "parting_C1–H3_Å": 2.33, "bonded": "C to 2 Ni and 1 Si; H to 1 Ni"}}, "at_the_top": {"bonds_to_the_slab_Å": {"C1–Si(s)": [1.87], "C1–Ni(s)": [1.88, 1.94], "H3–Ni(s)": [1.48]}, "own_bonds_Å": {"C1–H2": 1.09}, "bader_charge_e": -0.98, "bader_charges_e": {"C1": -0.97, "H2": 0.08, "H3": -0.09}, "work_function_eV": {"clean": 4.95, "with_it": 4.93}, "d_band_centre_of_the_bonded_atoms_when_clean_eV": -1.48, "largest_move_of_a_slab_atom_Å": 0.24, "wavenumbers_cm-1": "459i 313 346 442 622 662 880 1916 3065", "structure_Å": "C1 0.00 0.00 0.89; H2 0.41 0.10 1.90; H3 -1.64 -0.58 1.60; Si(s) 0.71 -0.87 -0.60; Ni(s) 0.08 1.39 -0.46; Ni(s) -1.68 -0.35 0.14"}}, "run_times": ["a search for a fragment's poses with the learned potential PET-MAD (75 atoms): 128 s on 16 vCPUs (AMD EPYC).", "a search for a step's saddles with the learned potential PET-MAD (75 atoms): 861 s on 16 vCPUs (AMD EPYC).", "rev-vdW-DF2 search for a saddle and its ends in our DFT code, with the learned potential PET-MAD choosing the steps, 2 runs (75 atoms): 520 to 856 s each on 16 vCPUs (AMD EPYC).", "rev-vdW-DF2 relaxation of a slab in our DFT code (72 atoms): 23 s on 16 vCPUs (AMD EPYC).", "rev-vdW-DF2 single point on a slab in our DFT code, with a search for lower electronic states, 3 runs (72 to 75 atoms): 21 to 378 s each on 16 vCPUs (AMD EPYC).", "r²SCAN+rVV10 single point on a slab in our DFT code, with a search for lower electronic states, 2 runs (72 to 75 atoms): 89 to 256 s each on 16 vCPUs (AMD EPYC).", "optB88-vdW single point on a slab in our DFT code, with a search for lower electronic states, 2 runs (72 to 75 atoms): 32 to 90 s each on 16 vCPUs (AMD EPYC).", "RPBE single point on a slab in our DFT code, with a search for lower electronic states, 2 runs (72 to 75 atoms): 26 to 58 s each on 16 vCPUs (AMD EPYC).", "searches for saddles and their ends with a learned potential, and not DFT (75 atoms): 16 s on one shared H100.", "rev-vdW-DF2 force constants of an adsorbate by finite differences in our DFT code (75 atoms): 393 s on 16 vCPUs (AMD EPYC)."]}